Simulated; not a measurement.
{"formula": "Cs4AlSbCl12", "space_group": "P4/mmm", "property": "refractive index and optical absorption", "method": {"name": "r²SCAN+rVV10 by independent particles, moved to HSE06's gap, without excitons, local fields, phonons or spin–orbit coupling", "program": "dft", "known_error": "In our tests on 54 crystals with direct gaps over 1.2 eV, it missed the refractive index measured below the gap by 3% on average, while Abbe numbers were about a quarter too high, and absorption near the edge was often only half the measured."}, "notes": ["If p, d or f levels of Sb form a band edge, spin–orbit coupling mixes them, which can brighten a weak or forbidden transition, though not one that parity forbids, and can shrink the spread between polarisations.", "The onsets share the error of HSE06's gap. In our tests on 31 oxides and halides of Zn, Cd, Ga, In, Ge, Sn or Sb, HSE06's gap was nearly always narrower than the measured one, by 0.55 eV on average."], "caution": "Some of these results are doubtful; see the notes after them.", "values": {"refractive_index_at_long_wavelengths": 1.77, "electronic_permittivity": 3.13, "refractive_index_at_589_nm": 1.91, "birefringence_at_long_wavelengths": 0.016, "birefringence_at_589_nm": 0.002, "abbe_number": null, "onset_of_direct_absorption_at_1_per_μm_eV": 2.11, "onset_above_band_gap_eV": 0.31, "onset_of_direct_absorption_at_10_per_μm_eV": 7.1, "direct_absorption_at_589_nm_per_μm": 0.9, "efficiency_of_an_ideal_solar_cell_0.5_μm_thick_by_direct_absorption_percent": 15.2}, "structure": {"cell": {"a": 7.223, "c": 10.157}, "sites": [["Cs", "4i", 0, 0.5, 0.2282], ["Al", "1a", 0, 0, 0], ["Sb", "1d", 0.5, 0.5, 0.5], ["Cl", "2g", 0, 0, 0.2325], ["Cl", "2h", 0.5, 0.5, 0.2643], ["Cl", "4j", 0.2296, 0.2296, 0], ["Cl", "4k", 0.2654, 0.2654, 0.5]], "relaxed_in": "r²SCAN+rVV10", "starting_structure": "a guess, made by putting other elements into another crystal's structure, and relaxing or resizing it with learned potentials"}, "ground_state": {"method": "r²SCAN+rVV10", "program": "dft", "energy_above_hull_meV_per_atom": 0, "magnetic_order": "none"}, "notes_on_the_results": {"notes": ["Every transition is moved up by 0.84 eV, which makes the least direct gap 1.80 eV, as in HSE06. That is also its band gap. The calculated cell is nearly 4 copies of a smaller one, whose bands it folds together, so the least direct gap here may be an indirect gap of that smaller cell.", "The transition across r²SCAN+rVV10's least direct gap, at Γ in this cell's folded zone, is forbidden or nearly so: its Kane energy 2|p|²/m is under 0.01 eV. No transition at that point up to 3.0 eV higher has a mean Kane energy of 1 eV.", "Direct absorption that is under 1 per μm, but can still matter in a thick piece, begins at the least direct gap of 1.80 eV.", "Some polarisation reaches 1 per μm at 2.10 eV, and at 2.22 eV all of them do, a spread of 0.12 eV. By axis, it is first reached at 2.10 eV across c and 2.22 eV along c.", "Up to 9 eV, the mean ε₂, smoothed by 0.1 eV, has peaks of 0.65 at 2.5 eV, 0.44 at 4.2 eV, 0.29 at 6.3 eV and 3.4 at 7.4 eV.", "Light of 589 nm lies above the direct gap, so the index there is the real part of a complex one, which we haven't tested and which can change fast with the wavelength. The mean index rises by 0.0064 from 656 to 486 nm, for an Abbe number of 142.4, which doesn't count, since the crystal absorbs at or near those wavelengths.", "Sunlight (AM1.5G) offers 19.7 mA/cm² above the band gap of 1.80 eV, of which a film 500 nm thick on a mirror, with no reflection at its front, absorbs 11.1. With only the radiative loss of a perfect absorber with that gap, a film's efficiency would be 15.2%.", "The remaining notes are on the crystal's structure and ground state.", "At its size, the gap in r²SCAN+rVV10 is typically 20 to 40% too narrow, by our tests, and can be under half the real one."]}, "run_times": {"this_property": ["HSE06 single point with band energies (18 atoms, 32 k-points, bands at 1 k-point): 21 s on 32 vCPUs (Intel Xeon).", "r²SCAN+rVV10 single point with independent-particle optics (18 atoms, 64 k-points, 162 bands, k·p interpolation between the k-points): 61 s on 4 vCPUs (Intel Xeon).", "r²SCAN+rVV10 single point with independent-particle optics (18 atoms, 64 k-points, 1 k-point for the optics, 29 empty bands): 73 s on 4 vCPUs (Intel Xeon).", "Together these used 20 vCPU-minutes."]}}